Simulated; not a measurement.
{"formula": "RbI2Br4", "space_group": "Fddd", "property": "relaxed structure and formation energy", "method": {"name": "r²SCAN+rVV10", "program": "dft"}, "notes": ["The values with spin–orbit coupling rest on a further run, with no atom moved. All the others leave it out.", "The hull is built from a list of measured and predicted phases of these elements, in the same method. Most of those were relaxed by a learned potential and then loosely by DFT, which in a few left the potential's cell as it was.", "The states at the Fermi level are averaged over about 0.1 eV.", "The crystal's relaxation began in space group C2/c with 14 atoms in the primitive cell, and ended within 0.03 Å of the higher symmetry of space group Fddd.", "The formation energy is relative to bcc Rb, solid I₂ and solid Br₂."], "caution": "Some of these results are doubtful; see the notes after them.", "values": {"formation_energy_eV_per_atom": -0.55, "energy_above_hull_meV_per_atom": 100, "cohesive_energy_eV_per_atom": 1.93, "band_gap_eV": 0.0, "states_at_fermi_level_per_eV_per_atom": 0.48, "unenhanced_sommerfeld_coefficient_mJ_per_K2_per_mol_of_atoms": 1.12, "density_g_per_cm3": 3.85, "volume_Å3_per_atom": 40.6, "magnetic_order": "none", "formation_energy_with_spin_orbit_eV_per_atom": -0.558, "band_gap_with_spin_orbit_eV": 0.0, "states_at_fermi_level_with_spin_orbit_per_eV_per_atom": 0.55, "dimensions_of_bonding": 3, "is_polar": false, "nearest_neighbours_Å": {"I–Br": 2.67, "Rb–Br": 3.5}, "neighbours": {"Rb": "8 Br (4 at 3.50 and 4 at 3.64 Å)", "I": "2 Br at 2.67 Å (180° apart)", "Br": "1 I at 2.67 Å and 2 Rb at 3.50 and 3.64 Å"}, "lowest_mixture_of_other_formulas": [{"formula": "RbIBr4", "space_group": "C2/c", "share_of_atoms": 0.429, "formation_energy_eV_per_atom": -0.743, "structure_is_from": "Alexandria"}, {"formula": "IBr", "space_group": "Cmcm", "share_of_atoms": 0.286, "formation_energy_eV_per_atom": -0.07, "structure_is_from": "the Materials Project"}, {"formula": "RbIBr2", "space_group": "Pnma", "share_of_atoms": 0.286, "formation_energy_eV_per_atom": -1.09, "structure_is_from": "our own calculations"}], "energy_above_that_mixture_meV_per_atom": 100}, "structure": {"origin_choice": 2, "cell": {"a": 8.326, "b": 15.921, "c": 17.15}, "sites": [["Rb", "8a", 0.125, 0.125, 0.125], ["I", "16d", 0.5, 0.5, 0.5], ["Br", "32h", 0.0576, 0.0053, 0.2932]], "relaxed_in": "r²SCAN+rVV10", "before_relaxation": {"source": "a calculated one from the Alexandria database", "space_group": "C2/c", "cell": {"a": 8.621, "b": 17.121, "c": 9.864, "beta": 112.97}, "sites": [["Rb", "4e", 0, 0.3745, 0.25], ["I", "4a", 0, 0, 0], ["I", "4c", 0.25, 0.25, 0], ["Br", "8f", 0.048, 0.2113, 0.4911], ["Br", "8f", 0.191, 0.4629, 0.985]]}}, "notes_on_the_results": {"notes": ["DFT reaches this structure both by itself and after a learned potential has taken the relaxation's first steps. No distortion of lower symmetry was looked for, except any that an order of spins or orbitals brings, so the crystal may be unstable against one.", "Another structure of this formula, one from Alexandria in space group P-1, lies 2 meV per atom below the crystal, which counts as a tie, and has nearly the same volume.", "No lower state came from starting with parallel or opposed spins.", "In our runs, under 1% of the halogen-rich crystals that began from a measured structure were metals without moments. So the real crystal may distort, split its valences or take moments, and have a gap, though HSE06 seldom opened one in such a metal's own structure."], "on_the_method": {"known_error": "On compounds with a large volume per atom in our tests, it missed measured formation enthalpies by 0.06 eV per atom and volumes by 1.7% on average. Its competing phases and elements may have used any of our builds. Put on one zero, their energies agreed within 0.13 meV per atom in nine of ten, but about one magnetic run in fifty ended in another state."}}, "run_times": {"relaxation_and_ground_state": ["The learned potential PET-MAD, first guess at the structure, which DFT may not use (14 atoms): 22 s on 4 vCPUs (AMD EPYC).", "r²SCAN+rVV10 single point, 9 runs (spin-polarised): from 8 s (14 atoms, 20 k-points) to 46 s (28 atoms, 20 k-points, light settings) on 16 vCPUs, summing to 2.9 min.", "r²SCAN+rVV10 single point (14 atoms, 40 k-points, light settings): 25 s on 4 vCPUs (Intel Xeon).", "r²SCAN+rVV10 relaxation, 7 runs (14 atoms): from 14 s (36 k-points, 2 steps) to 49 s (80 k-points, 11 steps) on 16 vCPUs (Intel Xeon), summing to 3.6 min.", "r²SCAN+rVV10 single point with band energies (14 atoms, 90 k-points, bands at 146 k-points): 39 s on 16 vCPUs (Intel Xeon).", "r²SCAN+rVV10 single point with density of states (14 atoms, 40 k-points, 320-point k-mesh for the density of states): 47 s on 16 vCPUs (Intel Xeon).", "r²SCAN+rVV10+SOC single point with density of states (14 atoms, 40 k-points, 320-point k-mesh for the density of states): 2.2 min on 16 vCPUs (Intel Xeon).", "Together these used 2.7 vCPU-hours."]}}